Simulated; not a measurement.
{"formula": "Y2Rh3CuGa4", "space_group": "P-4m2", "property": "relaxed structure and formation energy", "method": {"name": "r²SCAN", "program": "dft", "known_error": "On alloys and other crystals with few anions or none in our tests, it missed measured formation enthalpies by 0.05 eV per atom and volumes by 1.5% on average. Its competing phases and elements may have used any of our builds. Put on one zero, their energies agreed within 0.13 meV per atom in nine of ten, but about one magnetic run in fifty ended in another state."}, "notes": ["A learned potential took the relaxation's first steps, and DFT finished it. No distortion of lower symmetry was looked for, except any that an order of spins or orbitals brings, so the crystal may be unstable against one.", "The hull is built from a list of measured and predicted phases of these elements, in the same method. Most of those were relaxed by a learned potential and then loosely by DFT, which in a few left the potential's cell as it was.", "In our tests the cohesive energies of 22 transition metals missed by 0.4 eV per atom on average, and a compound carries its elements' errors in proportion.", "The states at the Fermi level are averaged over about 0.1 eV.", "A label such as Rh1 counts that element's sites, in the structure's order.", "The formation energy is relative to hcp Y (ferromagnetic in r²SCAN, unlike the real metal; the moments lower that metal by about 40 meV per Y atom), fcc Rh, fcc Cu and α-Ga.", "Our list of phases has no other structure of this formula, so none was compared."], "values": {"formation_energy_eV_per_atom": -0.74, "energy_above_hull_meV_per_atom": 62, "cohesive_energy_eV_per_atom": 4.72, "band_gap_eV": 0.0, "states_at_fermi_level_per_eV_per_atom": 0.6, "unenhanced_sommerfeld_coefficient_mJ_per_K2_per_mol_of_atoms": 1.42, "density_g_per_cm3": 7.89, "volume_Å3_per_atom": 17.46, "magnetic_order": "none", "dimensions_of_bonding": 3, "is_polar": false, "nearest_neighbours_Å": {"Cu–Ga": 2.47, "Rh–Ga": 2.47, "Y–Rh": 3.04}, "neighbours": {"Y": "6 Rh (4 at 3.04 and 2 at 3.44 Å), 8 Ga (4 at 3.13 and 4 at 3.33 Å) and 2 Cu at 3.44 Å", "Rh1": "4 Ga at 2.47 Å, 4 Cu at 2.82 Å and 4 Y at 3.44 Å [distorted cuboctahedron]", "Rh2": "5 Ga (1 at 2.49 and 4 at 2.52 Å) and 4 Y at 3.04 Å", "Cu": "4 Ga at 2.47 Å, 4 Rh at 2.82 Å and 4 Y at 3.44 Å [distorted cuboctahedron]", "Ga1 and Ga2": "4 Rh at 2.52 Å, 4 Ga at 2.82 Å and 4 Y at 3.33 Å [distorted cuboctahedron]", "Ga3": "3 Rh (2 at 2.47 and 1 at 2.49 Å), 2 Cu at 2.47 Å and 4 Y at 3.13 Å"}, "shortest_distances_of_other_pairs_Å": {"Y–Y": 3.99, "Rh–Rh": 3.99, "Cu–Cu": 3.99}, "lowest_mixture_of_other_formulas": [{"formula": "Y2Rh3Ga5", "space_group": "Ibam", "share_of_atoms": 0.6, "formation_energy_eV_per_atom": -0.876, "structure_is_from": "OQMD"}, {"formula": "Y2Rh4Ga3", "space_group": "Cmce", "share_of_atoms": 0.18, "formation_energy_eV_per_atom": -0.909, "structure_is_from": "OQMD"}, {"formula": "YRhGa", "space_group": "Pnma", "share_of_atoms": 0.12, "formation_energy_eV_per_atom": -0.943, "structure_is_from": "the Materials Project"}, {"formula": "Cu", "share_of_atoms": 0.1}], "energy_above_that_mixture_meV_per_atom": 62}, "structure": {"cell": {"a": 3.991, "c": 10.96}, "sites": [["Y", "2g", 0, 0.5, 0.2562], ["Rh", "1a", 0, 0, 0], ["Rh", "2g", 0, 0.5, 0.6405], ["Cu", "1b", 0.5, 0.5, 0], ["Ga", "1c", 0.5, 0.5, 0.5], ["Ga", "1d", 0, 0, 0.5], ["Ga", "2g", 0, 0.5, 0.8678]], "relaxed_in": "r²SCAN", "before_relaxation": {"source": "a calculated one from the Alexandria database", "space_group": "P-4m2", "cell": {"a": 4.149, "c": 10.487}, "sites": [["Y", "2g", 0, 0.5, 0.2474], ["Rh", "1a", 0, 0, 0], ["Rh", "2g", 0, 0.5, 0.6364], ["Cu", "1b", 0.5, 0.5, 0], ["Ga", "1c", 0.5, 0.5, 0.5], ["Ga", "1d", 0, 0, 0.5], ["Ga", "2g", 0, 0.5, 0.8711]]}}, "notes_on_the_results": {"notes": ["No lower state came from starting with parallel or opposed spins."]}, "run_times": {"relaxation_and_ground_state": ["The learned potential PET-MAD, first guess at the structure, which DFT may not use (10 atoms): 13 s on 4 vCPUs (Intel Xeon).", "r²SCAN single point, 9 runs: from 7 s (10 atoms, 196 k-points, light settings) to 43 s (20 atoms, 98 k-points, spin-polarised, light settings) on 4 vCPUs (AMD EPYC), summing to 2.4 min.", "r²SCAN single point, 2 runs (20 atoms, spin-polarised, light settings): 22 s (128 k-points) and 26 s (100 k-points) on 16 vCPUs (Intel Xeon).", "r²SCAN relaxation, 2 runs (10 atoms): 19 s (256 k-points, 6 steps) and 45 s (486 k-points, 9 steps) on 16 vCPUs (Intel Xeon).", "r²SCAN single point with band energies (10 atoms, 256 k-points, bands at 126 k-points): 14 s on 16 vCPUs (Intel Xeon).", "Together these used 44 vCPU-minutes."]}}